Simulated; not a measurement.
{"formula": "Ca3Rh2H12", "space_group": "P-3m1", "property": "spin–orbit splittings at the band edges", "method": {"name": "r²SCAN with spin–orbit coupling", "program": "dft", "known_error": "In our tests on 11 semiconductors with no atom heavier than tellurium, r²SCAN's split-off energies were typically 5% under the measured ones (in Carrier and Wei, arXiv:cond-mat/0403409), while its gaps are usually too narrow, and its spin splittings have had only one test against measurement (Sakano et al., arXiv:1205.3005)."}, "notes": ["The bands, and so the gap, were made self-consistent with spin–orbit coupling, with no atom moved.", "The crystal has an inversion, which with time reversal keeps every level twofold, so no band's spins are split.", "Coordinates of k are in the reciprocal axes of the conventional cell.", "The remaining notes are on the crystal's structure and ground state.", "The gap in r²SCAN is typically 20 to 30% too narrow, by our tests."], "structure": {"cell": {"a": 4.905, "c": 8.162}, "sites": [["Ca", "1a", 0, 0, 0], ["Ca", "2d", "1/3", "2/3", 0.3625], ["Rh", "2d", "1/3", "2/3", 0.748], ["H", "6i", 0.1739, 0.8261, 0.632], ["H", "6i", 0.4887, 0.5113, 0.8681]], "relaxed_in": "r²SCAN", "starting_structure": "a guess, made by putting other elements into another crystal's structure, and relaxing or resizing it with learned potentials"}, "values": {"r²SCAN_gap_without_the_coupling_eV": 3.18, "r²SCAN_gap_with_the_coupling_eV": 3.12, "valence_top_at": "A", "conduction_bottom_at": "near k = (0, 0.45, 0.17)", "valence_spin_splitting_meV": 0, "valence_spin_splitting_coefficient_α_eV_Å": 0, "conduction_spin_splitting_meV": 0, "conduction_spin_splitting_coefficient_α_eV_Å": 0}, "ground_state": {"method": "r²SCAN", "program": "dft", "energy_above_hull_meV_per_atom": 0, "magnetic_order": "none"}, "notes_on_the_results": {"notes": ["Without the coupling, neither edge is a threefold level that lies clear of the other bands, so no split-off energy is given.", "The remaining notes are on the crystal's structure and ground state.", "The crystal's relaxation began in space group C2 with 17 atoms in the primitive cell, and ended within 0.03 Å of the higher symmetry of space group P-3m1."]}, "run_times": {"this_property": ["r²SCAN+SOC single point with band energies (17 atoms, 64 k-points, with a search for the band edges over many further k-points): 13 s on 16 vCPUs (AMD EPYC)."]}}